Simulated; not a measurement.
{"subject": "Diffusion of one Cu adatom at an A step (with a square microfacet) of Pt(111)", "series": ["Adatoms at an A step (with a square microfacet) of Pt(111), in which the adatom changes", "Cu adatoms at an A step (with a square microfacet) of metals' close-packed faces, in which the substrate's metal changes"], "substrate": "The cell has Pt₈₀ and one adatom, in 11.08 × 11.42 Å at 90°, and is 24.5 Å high. It was cut from the fcc crystal (a = 3.918 Å in PBEsol), with close-packed rows along x, and its lowest 40 atoms are held. The slab is the vicinal (3 2 2) face, whose straight steps have no kinks and lie only four or five rows apart. The clean slab was relaxed in each semilocal method, also from one random shake, which found nothing lower by over 0.02 eV. No other reconstruction was tried, whatever the real face does.", "method": {"PBEsol": "Plane-wave PAW in the DFT code, with a cutoff of 420 eV (the middle of a smooth one), 3 × 3 k-points centred on Γ, Gaussian smearing of 0.15 eV extrapolated to zero, and a dipole correction. Sites and saddles were run without spin, unless a test of each found a lower magnetic state. Each site and saddle is converged to 0.03 eV/Å on DFT's own forces, and each saddle's DFT curvature along its path is negative or nearly zero, unless a doubt says otherwise. Forces had an SCF tolerance of 1e-6 eV an atom, which is looser than the default. Each energy had the default, and the program's search for lower electronic states. In a magnetic slab that search keeps the order of the slab's moments.", "r²SCAN+rVV10": "Converged in the same way at its own lattice constant (+0.2%), with a cutoff of 570 eV. Its points began at PBEsol's, and it had no search of its own for other sites or paths.", "RPBE": "Converged in the same way at its own lattice constant (+1.9%), with a cutoff of 420 eV. Its points began at PBEsol's, and it had no search of its own for other sites or paths.", "search": "The learned potential PET-MAD-S v1.6.0 and then PET-OMAD-S v1.0.0, corrected to this case's 37 PBEsol points, proposed the structures. From 19 unlike places it found 6 sites and traced 5 paths between sites, and 3 exchanges with one surface atom, of which DFT followed the lowest if it came within about 0.6 eV of the hops. Every energy here is DFT's, but which sites a saddle joins, and the stability of each point in other directions, rest on that corrected potential.", "left_out": "The energies have no zero-point or thermal part, and no spin–orbit coupling. The cell is neutral, and the surface has no defects but those named."}, "known_errors": ["Against 5 measured barriers along steps, r²SCAN+rVV10's median error is 35% (0.27 eV), and against 10 measured Ehrlich–Schwoebel barriers it is 0.15 eV (120% of their mean size), with 0.68 eV the worst. PBEsol's are 39% and 136%, and RPBE's 30% and 98%. Always guessing the median measured value would err by 18% and 0.05 eV (44%), so both miss our marks. It was noticed afterwards that one measured descent probably counts from a trap at the step's brink. Counted so, r²SCAN+rVV10's median error falls to 0.10 eV (85%), which still misses. Real steps have kinks, at which descent can be easier. On flat faces, mostly of metals, r²SCAN+rVV10's barriers have a median error of 26% against 87 measurements, which misses our mark of 20%.", "Against 26 measured adsorption energies of metal atoms, nearly all on metals, r²SCAN+rVV10's median error is 26% (0.53 eV; always guessing the measured median gives 15%), and it binds too strongly in 21. That misses our mark of 10%.", "A harder search from other starts, begun on another potential, was made for 7 random cases of this sort (1 slower one had not ended, and may do worse). It changed none of 27 barriers by over 0.03 eV, and 1 more had a value in only one of the searches. Rearranged structures are only met by chance, and it met one over 0.1 eV below the usual search's lowest in none of those cases.", "In 4 random cases at steps, one more layer with a finer k-mesh and more vacuum changed barriers by a mean of 0.02 eV (4% of their mean size) and at most 0.05 eV, and adsorption energies by a mean of 0.01 eV (1% or less of their mean size) and at most 0.01 eV. It changed one case's Ehrlich–Schwoebel barriers by more, from +0.09 to -0.06 eV by a hop, and from -0.07 to -0.16 by exchange. Wider terraces weren't tried. "], "meanings": "An adsorption energy is from the clean slab and the free atom, and is negative where the atom binds. The terrace's hop runs along the step, between the first and second rows behind the edge's own. A barrier for descending counts from the lowest site at the brink, or from the terrace's if the brink has none. An Ehrlich–Schwoebel barrier is the descent's saddle less that of the terrace's hop. In an exchange the adatom takes the place of an atom of the edge, and pushes it out to the step's foot. Exchange on the terrace and along the foot isn't covered, though on some (100) faces it is the terrace's easier move.", "doubts": ["Some of these results are doubtful; see the notes after them."], "energies_eV": {"barrier for hopping on the terrace": {"PBEsol": 0.195, "r²SCAN+rVV10": 0.2, "RPBE": 0.165}, "barrier for hopping along the step's foot": {"PBEsol": 0.65, "r²SCAN+rVV10": 0.618, "RPBE": 0.536}, "barrier for descending by a hop": {"PBEsol": 0.31, "r²SCAN+rVV10": 0.334, "RPBE": 0.225}, "Ehrlich–Schwoebel barrier, by a hop": {"PBEsol": 0.035, "r²SCAN+rVV10": 0.081, "RPBE": -0.015}, "barrier for descending by exchange": {"PBEsol": 0.646, "r²SCAN+rVV10": 0.608, "RPBE": 0.55}, "Ehrlich–Schwoebel barrier, by exchange": {"PBEsol": 0.371, "r²SCAN+rVV10": 0.355, "RPBE": 0.31}, "energy at the step's foot, from the terrace": {"PBEsol": -0.85, "r²SCAN+rVV10": -0.839, "RPBE": -0.646}, "adsorption energy at the step's foot": {"PBEsol": -4.355, "r²SCAN+rVV10": -4.436, "RPBE": -3.328}}, "agreement_between_methods": ["The barrier for hopping along the step's foot spans 0.114 eV among these 3 methods, or 19% of their mean size.", "The adsorption energy at the step's foot spans 1.108 eV among these 3 methods, or 27% of their mean size.", "Of descent by a hop and descent by exchange, descent by a hop is lower in PBEsol, r²SCAN+rVV10 and RPBE."], "rates_per_second": {"about": "At 25, 100, 250 and 400 °C, for crossing one copy of that saddle from the site that its barrier counts from, by transition-state theory with no tunnelling or recrossing. Every method takes PBEsol's prefactors, which treat the adatom alone, on a held slab, as a quantum harmonic oscillator. The prefactors haven't been checked against measurements, and an error of 0.1 eV in a barrier changes a rate 49-fold at 25 °C and 5.6-fold at 400 °C.", "hopping on the terrace": {"prefactor": "2.5e12, 2.5e12, 2.5e12, 2.5e12 (from vibrations of 3.1, 3.4 and 6.2 THz at the site, and 4.2 and 6.3 THz across the saddle)", "note": "The barrier is under 3 kT from 400 °C in RPBE. The motion is then no longer by separate hops, and the rate is only a scale.", "PBEsol": "1.2e9, 5.7e9, 3.2e10, 8.5e10", "r²SCAN+rVV10": "1.0e9, 4.9e9, 2.9e10, 7.8e10", "RPBE": "4.0e9, 1.5e10, 6.3e10, 1.4e11", "fastest_over_slowest": "3.9, 3, 2.2, 1.8"}, "hopping along the step's foot": {"prefactor": "6.5e12, 6.4e12, 6.4e12, 6.4e12 (from vibrations of 3.9, 4.1 and 5.5 THz at the site, and 2.2 and 6.4 THz across the saddle)", "PBEsol": "6.6e1, 1.1e4, 3.5e6, 8.6e7", "r²SCAN+rVV10": "2.3e2, 2.9e4, 7.1e6, 1.5e8", "RPBE": "5.6e3, 3.7e5, 4.4e7, 6.2e8", "fastest_over_slowest": "85, 35, 13, 7.1"}, "descending by a hop": {"prefactor": "2.5e12, 2.5e12, 2.5e12, 2.5e12 (from vibrations of 3.2, 3.3 and 6.2 THz at the site, and 4.3 and 6.1 THz across the saddle)", "PBEsol": "1.4e7, 1.6e8, 2.6e9, 1.2e10", "r²SCAN+rVV10": "5.6e6, 7.7e7, 1.5e9, 7.8e9", "RPBE": "3.9e8, 2.3e9, 1.7e10, 5.1e10", "fastest_over_slowest": "70, 30, 11, 6.5"}, "descending by exchange": {"prefactor": "2.5e12, 2.5e12, 2.5e12, 2.5e12 (assumed to be that for hopping on the terrace, so these rates may be tenfold off or more)", "PBEsol": "3.0e1, 4.6e3, 1.5e6, 3.6e7", "r²SCAN+rVV10": "1.3e2, 1.5e4, 3.4e6, 6.9e7", "RPBE": "1.2e3, 9.2e4, 1.2e7, 1.9e8", "fastest_over_slowest": "42, 20, 8.4, 5.2"}}, "sites_and_saddles_in_PBEsol": {"terrace site": {"nearest_neighbours_A": "2 Pt at 2.46, 1 Pt at 2.48", "distance_beyond_the_edge's_row_A": -3.87, "height_over_the_edge's_row_A": 2.0, "most_displaced_atom_of_the_slab": "Pt, by 0.09 Å", "adatom's_Bader_charge_e": 0.36, "adatom's_Hirshfeld_moment_muB": 0.0, "change_in_the_work_function_eV": -0.44, "atoms_around_the_adatom_A": "Cu 0.00 0.00 0.00; Pt -1.44 0.37 -1.96; Pt 1.44 0.37 -1.96; Pt 0.00 -1.98 -1.49; Pt 0.00 2.65 -2.40; Pt -2.78 -1.94 -1.52; Pt 2.78 -1.94 -1.52"}, "saddle on the terrace": {"energy_over_the_terrace_site_eV": 0.195, "nearest_neighbours_A": "2 Pt at 2.41", "distance_beyond_the_edge's_row_A": -3.39, "height_over_the_edge's_row_A": 2.03, "most_displaced_atom_of_the_slab": "Pt, by 0.14 Å", "adatom's_Bader_charge_e": 0.36, "adatom's_Hirshfeld_moment_muB": 0.0, "change_in_the_work_function_eV": -0.45, "adatom's_rough_share_of_the_motion_along_the_path": 0.95, "atoms_around_the_adatom_A": "Cu 0.00 0.00 0.00; Pt -0.76 -1.57 -1.66; Pt 0.72 0.86 -2.13; Pt 2.04 -1.44 -1.57; Pt -2.09 0.80 -2.04; Pt 0.68 -3.79 -1.30; Pt -0.72 3.11 -2.52; Pt 3.46 0.82 -2.09; Pt -3.51 -1.48 -1.64"}, "site at the brink": {"energy_over_the_terrace_site_eV": -0.08, "nearest_neighbours_A": "3 Pt at 2.47", "distance_beyond_the_edge's_row_A": -1.42, "height_over_the_edge's_row_A": 1.96, "most_displaced_atom_of_the_slab": "Pt, by 0.09 Å", "adatom's_Bader_charge_e": 0.33, "adatom's_Hirshfeld_moment_muB": 0.0, "change_in_the_work_function_eV": -0.46, "atoms_around_the_adatom_A": "Cu 0.00 0.00 0.00; Pt 0.00 -1.87 -1.62; Pt -1.43 0.51 -1.94; Pt 1.44 0.51 -1.94; Pt 0.00 2.77 -2.41; Pt 2.78 -1.80 -1.63; Pt -2.79 -1.80 -1.63"}, "saddle of the descent by a hop": {"energy_over_the_terrace_site_eV": 0.229, "nearest_neighbours_A": "2 Pt at 2.40", "distance_beyond_the_edge's_row_A": 1.06, "height_over_the_edge's_row_A": 1.63, "most_displaced_atom_of_the_slab": "Pt, by 0.10 Å", "adatom's_Bader_charge_e": 0.29, "adatom's_Hirshfeld_moment_muB": 0.0, "change_in_the_work_function_eV": -0.45, "adatom's_rough_share_of_the_motion_along_the_path": 0.99, "atoms_around_the_adatom_A": "Cu 0.00 0.00 0.00; Pt -1.47 0.67 -1.77; Pt 1.47 0.67 -1.77; Pt 0.00 2.95 -2.13; Pt 1.39 -1.57 -3.35; Pt -1.39 -1.57 -3.35; Pt 0.00 0.75 -4.04"}, "saddle of the descent by exchange": {"energy_over_the_terrace_site_eV": 0.566, "nearest_neighbours_A": "1 Pt at 2.36, 1 Pt at 2.39, 1 Pt at 2.59, 1 Pt at 2.73", "distance_beyond_the_edge's_row_A": -0.49, "height_over_the_edge's_row_A": 1.2, "most_displaced_atom_of_the_slab": "Pt, by 1.34 Å, with its neighbours 1 Cu at 2.36, 1 Pt at 2.50, 1 Pt at 2.52, 1 Pt at 2.69 Å", "adatom's_Bader_charge_e": 0.29, "adatom's_Hirshfeld_moment_muB": 0.0, "change_in_the_work_function_eV": -0.19, "adatom's_rough_share_of_the_motion_along_the_path": 0.38, "atoms_around_the_adatom_A": "Cu 0.00 0.00 0.00; Pt 1.29 -1.76 -0.87; Pt -0.93 1.64 -1.48; Pt -2.27 -0.70 -1.03; Pt 1.87 1.43 -1.38; Pt -0.81 -0.68 -3.22; Pt 3.56 -0.72 -1.00; Pt 1.89 -0.69 -3.26; Pt 0.51 1.70 -3.78"}, "site at the step's foot": {"energy_over_the_terrace_site_eV": -0.85, "nearest_neighbours_A": "2 Pt at 2.49, 2 Pt at 2.59, 1 Pt at 2.76", "distance_beyond_the_edge's_row_A": 2.24, "height_over_the_edge's_row_A": -0.09, "most_displaced_atom_of_the_slab": "Pt, by 0.14 Å", "adatom's_Bader_charge_e": 0.35, "adatom's_Hirshfeld_moment_muB": 0.0, "change_in_the_work_function_eV": -0.14, "atoms_around_the_adatom_A": "Cu 0.00 0.00 0.00; Pt -1.47 -0.08 -2.01; Pt 1.47 -0.08 -2.01; Pt -1.39 2.16 -0.33; Pt 1.39 2.16 -0.33; Pt 0.00 -2.34 -1.47; Pt 0.00 2.27 -2.62; Pt -2.78 -2.39 -1.55; Pt 2.78 -2.39 -1.55"}, "saddle along the step's foot": {"energy_over_the_terrace_site_eV": -0.199, "nearest_neighbours_A": "1 Pt at 2.37, 1 Pt at 2.70, 1 Pt at 2.73, 1 Pt at 2.74", "distance_beyond_the_edge's_row_A": 2.88, "height_over_the_edge's_row_A": -0.08, "most_displaced_atom_of_the_slab": "Pt, by 0.26 Å", "adatom's_Bader_charge_e": 0.37, "adatom's_Hirshfeld_moment_muB": 0.0, "change_in_the_work_function_eV": -0.22, "adatom's_rough_share_of_the_motion_along_the_path": 0.96, "atoms_around_the_adatom_A": "Cu 0.00 0.00 0.00; Pt 0.01 0.56 -2.30; Pt 0.00 2.66 -0.46; Pt -1.37 -1.75 -1.59; Pt 1.38 -1.75 -1.59; Pt -2.79 0.53 -2.03; Pt 2.80 0.53 -2.03; Pt -2.76 2.76 -0.48; Pt 2.77 2.76 -0.48"}}, "clean_surface": {"work_function_eV": {"PBEsol": 5.7, "r²SCAN+rVV10": 5.69, "RPBE": 5.43}, "largest_Hirshfeld_moment_of_an_atom_muB": {"PBEsol": 0.0, "r²SCAN+rVV10": 0.25, "RPBE": 0.0}}, "free_atom": {"moment_muB": {"PBEsol": 1.0, "r²SCAN+rVV10": 1.0, "RPBE": 1.0}}, "notes_on_the_results": {"doubts": ["The clean slab is magnetic in r²SCAN+rVV10 (up to 0.25 μB on an atom), but not in PBEsol and RPBE. That magnetism may be an error of the functional, which its values then carry."]}, "run_times": ["r²SCAN+rVV10 relaxation of a bulk metal in the DFT code (1 atoms): 10 s on 8 vCPUs (AMD EPYC).", "r²SCAN+rVV10 relaxation of a clean slab (80 atoms): 2,640 s on 16 vCPUs (AMD EPYC).", "PBEsol relaxation of a bulk metal in the DFT code (1 atoms): 7 s on 8 vCPUs (AMD EPYC).", "PBEsol relaxation of a clean slab, 2 runs (80 atoms): 131 to 319 s each on 16 vCPUs (AMD EPYC).", "search for sites and paths on the learned potential PET-MAD-S v1.6.0 (81 atoms): 428 s on 8 vCPUs (AMD EPYC).", "PBEsol single points that steer the search in the DFT code, 4 runs (81 atoms): 56 to 311 s each on 16 vCPUs (AMD EPYC, Intel Xeon, Intel Xeon 6975P-C).", "search for sites and paths on the learned potential PET-OMAD-S v1.0.0, corrected to the DFT points so far, 3 runs (81 atoms): 146 to 270 s each on 8 vCPUs (AMD EPYC, Intel Xeon).", "PBEsol points that settle a minimum, and its search for lower states, in the DFT code, 4 runs (81 atoms): 340 to 525 s each on 16 vCPUs (AMD EPYC, Intel Xeon, Intel Xeon 6975P-C).", "PBEsol points that settle a saddle, and its search for lower states, in the DFT code, 5 runs (81 atoms): 422 to 1,412 s each on 16 vCPUs (AMD EPYC, AMD EPYC 9755, Intel Xeon).", "PBEsol single point of a clean slab, with the search for lower states, in the DFT code (80 atoms): 296 s on 16 vCPUs (AMD EPYC).", "PBEsol states of a free atom in the DFT code (1 atoms): 11 s on 8 vCPUs (AMD EPYC).", "PBEsol single points for the adatom's vibrations in the DFT code, 6 runs (81 atoms): 192 to 412 s each on 16 vCPUs (AMD EPYC, Intel Xeon, Intel Xeon 6975P-C).", "r²SCAN+rVV10 single point of a clean slab, with the search for lower states, in the DFT code (80 atoms): 978 s on 16 vCPUs (AMD EPYC).", "r²SCAN+rVV10 states of a free atom in the DFT code (1 atoms): 40 s on 8 vCPUs (AMD EPYC).", "r²SCAN+rVV10 points that settle a minimum, and its search for lower states, in the DFT code, 3 runs (81 atoms): 1,557 to 1,962 s each on 16 vCPUs (Intel Xeon).", "r²SCAN+rVV10 points that settle a saddle, and its search for lower states, in the DFT code, 5 runs (81 atoms): 1,255 to 3,499 s each on 16 vCPUs (AMD EPYC, Intel Xeon, Intel Xeon Platinum 8488C).", "RPBE relaxation of a bulk metal in the DFT code (1 atoms): 8 s on 8 vCPUs (AMD EPYC).", "RPBE relaxation of a clean slab, 2 runs (80 atoms): 104 to 449 s each on 16 vCPUs (AMD EPYC).", "RPBE single point of a clean slab, with the search for lower states, in the DFT code (80 atoms): 444 s on 16 vCPUs (AMD EPYC).", "RPBE states of a free atom in the DFT code (1 atoms): 11 s on 8 vCPUs (AMD EPYC).", "RPBE points that settle a minimum, and its search for lower states, in the DFT code, 3 runs (81 atoms): 515 to 756 s each on 16 vCPUs (AMD EPYC, Intel Xeon).", "RPBE points that settle a saddle, and its search for lower states, in the DFT code, 5 runs (81 atoms): 487 to 1,424 s each on 16 vCPUs (AMD EPYC, Intel Xeon, Intel Xeon 6975P-C)."]}